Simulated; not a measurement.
{"formula": "LiHoAuAl", "space_group": "F-43m", "property": "band gap", "method": {"name": "HSE06, without phonons or spin–orbit coupling, but for the values that name the coupling", "program": "our DFT code", "known_error": "In our tests on six semiconductors with 4f electrons in the core, HSE06's gap was narrower than the measured one, mostly an edge of absorption, by 0.35 eV on average and by up to 0.6."}, "notes": ["HSE06's band edges were sought on its k-mesh, at points where the ground state's bands lie at or near their edges, and where its own levels pointed to a narrower gap. So a place that symmetry doesn't fix is usually taken from those bands, and is only rough.", "Real 4f levels can lie within the gap, and absorb light below it.", "Coordinates of k are in the reciprocal axes of the conventional cell.", "The remaining notes are on the crystal's structure and ground state.", "Ho is calculated as trivalent, with its 4f electrons held in the core, so their moment and levels are left out. Its PAW file is pslibrary's, regenerated with an added f projector that was set by agreement with VASP.", "The ground state's values with spin–orbit coupling are our DFT code's without it, plus the changes that VASP finds in r²SCAN, since our DFT code can't add it with our PAW files that hold 4f electrons in the core."], "values": {"band_gap_eV": 0.47, "gap_type": "indirect", "valence_top_at": "near k = (0.31, 0.31, 0)", "conduction_bottom_at": "X", "least_direct_gap_eV": 1.46, "least_direct_gap_at": "X", "band_gap_with_spin_orbit_eV": 0.46, "least_direct_gap_with_spin_orbit_eV": 1.4}, "structure": {"cell": {"a": 6.619}, "sites": [["Li", "4a", 0, 0, 0], ["Ho", "4c", 0.25, 0.25, 0.25], ["Au", "4b", 0.5, 0.5, 0.5], ["Al", "4d", 0.75, 0.75, 0.75]], "relaxed_in": "r²SCAN", "starting_structure": "a calculated one from the Alexandria database"}, "ground_state": {"method": "r²SCAN", "program": "our DFT code", "energy_above_hull_meV_per_atom": 0, "band_gap_eV": 0.37, "band_gap_with_spin_orbit_eV": 0.37, "magnetic_order_without_4f_moments": "none"}, "notes_on_the_results": {"notes": ["The gap with spin–orbit coupling is HSE06's, less the 0.01 eV that the coupling takes from the gap in VASP's r²SCAN on this structure. That is only an estimate. The least direct gap with it is estimated in the same way. The coupling can't be added in our DFT code, since our PAW files with 4f electrons in the core are only scalar-relativistic."]}, "run_times": {"this_property": ["Our DFT code, HSE06 single point with band energies (4 atoms, 6×6×6 k-mesh, bands at 1 k-point): 12 s on 16 vCPUs (Intel Xeon)."]}}